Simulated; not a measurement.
{"material": "amorphous In₅₆Sn₃₀Ga₁₄ oxide", "family": "amorphous oxide semiconductors", "design": {"base": "In", "second": "Sn", "second_percent": 30, "third": "Ga", "third_percent": 14, "fourth": null, "fourth_percent": 0}, "nominal_atomic_percent": {"Ga": 5.28, "In": 21.13, "O": 62.26, "Sn": 11.32}, "method": "The learned potential PET-MAD-S 1.6 cooled 6 melts of about 98 atoms (starting temperature 3300 to 3900 K) at 73 to 260 K/ps, with its pressure corrected to DFT's, to 45% of their starting temperature, and then to 300 K in a few ps. r²SCAN+rVV10 then relaxed each glass's atoms and volume at 0 K. Springs kept the hot anions from pairing. So fast a quench leaves more disorder than a real glass has, and the composition may really crystallise or unmix. VASP then calculated the cells in r²SCAN+rVV10 at one k-point, without spin. A cell counts as relaxed if no force is over 0.15 eV/Å. A learned potential proposes how the ions follow a strain or a field, and directions in which it slides are pinned. That can leave one cell's modulus a fifth too high. The moduli are Voigt's averages, an upper bound. Neighbours are counted within 1.32 times the cation's usual distance to its three nearest anions, and their means are over the cations. The mean bond length averages each kind of bond's median. The formation energy is from the elements' crystals and molecules, whose runs had their own cutoff and k-meshes, with no correction. The electrons' responses are plain r²SCAN's. ε∞ is from our DFT code, by perturbation theory on a 3×3×3 mesh, with the cells as VASP had relaxed them. The ions' part of κ is VASP's, with Born charges from a finite field at one k-point. The spectrum is VASP's, of independent electrons on a 3×3×3 mesh, with the empty bands raised by HSE06's shift. Tauc's line is fitted where α is 30,000 to 200,000 per cm, and no gap is given where it ends well below the cells' lowest transitions. The index is at 633 nm, from our DFT code's ε∞, with that spectrum's dispersion.", "check_against_measurements": {"summary": "Against measurements on dense films and bulk glasses of oxides and oxynitrides, this method's mean error, and its root-mean-square error in a change, were: density 1% low and 5% (45 cases); Young's modulus 18% low and 21% (29 cases); index 1% high and 3% (34 cases); dielectric constant κ 3% low and 37% (76 cases); Tauc gap 13% low and 23% (31 cases, and 1 with no value). Over amorphous materials of all sorts, they were 1% high and 2% for 50 bond lengths, and 1% high and 13% for 53 coordination numbers. No formation energy or thermal conductivity was compared. Those cases had ε∞ from VASP's finite field at one k-point, so the index and κ with our DFT code's ε∞ haven't been compared with measurements.", "properties": {"density": {"bar": "met", "least_change_taken_as_resolved": "12%"}, "Young's modulus": {"bar": "missed, with an error in a change of 21% (23% among films), against a bar of 11% and 64% for predicting no change", "least_change_taken_as_resolved": "26%"}, "refractive index": {"bar": "missed, with an error in a change of 4.1% among films, against a bar of 3.5% and 19% for predicting no change", "least_change_taken_as_resolved": "7%"}, "dielectric constant κ": {"bar": "missed, with an error in a change of 37% (45% among films), against a bar of 15% and 90% for predicting no change", "least_change_taken_as_resolved": "57%"}, "mean bond length": {"bar": "missed, with an error in a change of 2.7% among films, against a bar of 2% and 22% for predicting no change", "least_change_taken_as_resolved": "4%"}, "mean coordination number": {"bar": "missed, with an error in a change of 13% (15% among films), against a bar of 10% and 69% for predicting no change", "least_change_taken_as_resolved": "17%"}}}, "density_g_per_cm3": {"mean": 6.608, "standard_error": 0.047, "cells": 6}, "youngs_modulus_gpa": {"mean": 111.845, "standard_error": 3.894, "cells": 6}, "refractive_index": {"mean": 2.157, "standard_error": 0.005, "cells": 4}, "static_dielectric_constant": {"mean": 15.108, "standard_error": 0.374, "cells": 4}, "mean_coordination": {"mean": 5.552, "standard_error": 0.053, "cells": 6}, "mean_bond_length_angstrom": {"mean": 2.098, "standard_error": 0.005, "cells": 6}, "formation_energy_ev_per_atom": {"mean": -1.809, "standard_error": 0.004, "cells": 6}, "reuss_lower_bound_on_youngs_modulus_gpa": 95.579, "neighbours": {"Ga": {"O": {"number": 4.645, "median_distance_angstrom": 1.901}}, "In": {"O": {"number": 5.688, "median_distance_angstrom": 2.157}}, "O": {"Ga": {"number": 0.391, "median_distance_angstrom": 1.901}, "In": {"number": 1.932, "median_distance_angstrom": 2.157}, "Sn": {"number": 1.041, "median_distance_angstrom": 2.062}}, "Sn": {"O": {"number": 5.716, "median_distance_angstrom": 2.062}}}, "notes_on_the_results": {"remarks": ["1 of the 6 melts showed Bragg peaks at first, and ended amorphous only when cooled again, faster.", "HSE06's highest filled and lowest empty levels at Γ, which may be a defect's, lie 2.19, 2.38, 2.13, 2.11 eV apart in the cells. It puts the six levels on each side of the gap 1.10 eV further apart, on average, than r²SCAN does.", "No Tauc gap is given, since the fitted line ends below the cells' lowest transitions.", "The cells' own indices are 2.149, 2.156, 2.151, 2.172, and those cells' mean density is 6.677 g/cm³."]}, "run_times": ["r²SCAN response to a field in our DFT code, 4 runs (98 to 101 atoms): 25 to 31 s each on one H100."]}